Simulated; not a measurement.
{"formula": "CrCoPt2", "space_group": "P4/mmm", "property": "plasma frequency and Fermi velocity", "method": {"name": "r²SCAN", "program": "The DFT code and BoltzTraP2 26.3.1", "known_error": "In our tests on 28 metals, its plasma frequencies missed the measured ones by 13% in the median and were mostly too high, most of all in the magnets Fe and FeSn, at 1.7 and 2.6 times the measured."}, "notes": ["BoltzTraP2 interpolated the bands from 2119 irreducible k-points. The sums over the Fermi surface are at 300 K, without spin–orbit coupling. The plasma frequency is Drude's, unscreened. All electrons are taken to have one mean free path λ, which isn't calculated. Correlations that make electrons heavier are left out.", "These are the figures of the magnetic order that is given, and can change much with that order.", "The remaining notes are on the crystal's structure and ground state.", "r²SCAN puts the magnetic metals Cr, Fe and Co too low in energy beside many of their compounds, so one that has been made can seem unstable, most of all where that element is among its competing phases.", "r²SCAN can give a metal moments that are too large, or that the real one lacks, and can choose the wrong order."], "values": {"plasma_frequency_eV": 4.62, "rms_fermi_velocity_1e5_m_per_s": 4.42, "resistivity_times_mean_free_path_1e-16_ohm_m2": 11.5, "lowest_plasma_frequency_eV": 4.21, "highest_plasma_frequency_eV": 4.81, "resistivity_times_mean_free_path_along_best_axis_1e-16_ohm_m2": 10.7, "resistivity_times_mean_free_path_along_worst_axis_1e-16_ohm_m2": 13.3, "spin_polarisation_of_current_percent": 40}, "structure": {"cell": {"a": 3.879, "c": 3.706}, "sites": [["Cr", "1a", 0, 0, 0], ["Co", "1c", 0.5, 0.5, 0], ["Pt", "2e", 0, 0.5, 0.5]], "relaxed_in": "r²SCAN", "starting_structure": "a calculated one from the Materials Project"}, "ground_state": {"method": "r²SCAN", "program": "dft", "energy_above_hull_meV_per_atom": 46, "magnetic_order": "ferrimagnetic"}, "notes_on_the_results": {"notes": ["The plasma frequency is 4.81 eV in the ab plane and 4.21 along c, with a root mean square of 4.62.", "The resistivity times λ is 10.7 × 10⁻¹⁶ Ω m² in the ab plane and 13.3 along c, with a harmonic mean of 11.5.", "The mean plasma frequency is 3.86 eV for the majority spin and 2.54 eV for the minority spin, which add in squares. In these sums the two spins have 0.52 and 0.06 states per eV and atom, with root-mean-square velocities of 3.91 and 7.34 × 10⁵ m/s. With one relaxation time, the current's spin polarisation is 40%, in favour of the majority spin."]}, "run_times": {"this_property": ["r²SCAN single point with band energies, 9 runs (4 atoms, 3,718 k-points, spin-polarised): from 10 s (bands at 320 k-points) to 16 s (bands at 706 k-points) on 16 vCPUs (AMD EPYC), summing to 2.0 min.", "BoltzTraP2, band interpolation and Boltzmann transport, 4 runs (4 atoms, 13 bands): from 26 s (322 irreducible k-points) to 60 s (2,119 irreducible k-points) on 4 vCPUs (Intel Xeon), summing to 2.4 min.", "Together these used 42 vCPU-minutes."]}}